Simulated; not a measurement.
{"formula": "BaPt2In5", "space_group": "Immm", "property": "orbital make-up of the electronic states", "method": {"name": "r²SCAN, with Löwdin's projections of the states", "program": "our DFT code", "known_error": "In our tests on 61 crystals, our DFT code and VASP agreed within 0.05 eV on a centre and 1 point on a share nine times in ten, but another choice of orbitals often changes a share by 10 to 60% of itself, and typically moves a centre by 0.1 eV, or by 0.3 for an early metal's d and 0.7 for a metal's p."}, "notes": ["Our DFT code projects the states on free atoms' orbitals, made orthogonal by Löwdin's method, and our own script averages over energy, so counts and shares are approximate.", "A shell's centre is the mean energy of the middle 80% of its filled states, over all its element's atoms, and its marks are the means around their 10% and 90% points. Its count includes its share of the bonds, so a formally empty shell has one too.", "Energies are from the Fermi level, and states are counted down to −12 eV, or −17 for Ba 5p, In 5s and In 5p. A shell may have gaps between its marks, so its centre is a mean and needn't be a level. Weight in a distant band can pull a mark far out, and the centre too.", "Densities of states are of both spins, and are converged to about 5%, except beside narrow peaks and in dips. Those at the Fermi level are averaged over about 0.1 eV, so beside a steep edge they take in its tail.", "The rest of the states lies in shells that aren't named, such as most elements' outer s, or in no orbital, as between the atoms. Most metals' empty p shells aren't projected on, so their neighbours' counts and shares take in part of that weight.", "The empty d shell of Ba is projected on for the shares, and not for the counts.", "The d shell of Ba is wide enough to take in part of the neighbours' states, so its weight at the Fermi level can be too high.", "These states are calculated without spin–orbit coupling, which would split Ba 5p, In 5p and Pt 5d."], "structure": {"cell": {"a": 4.461, "b": 7.974, "c": 11.002}, "sites": [["Ba", "2a", 0, 0, 0], ["Pt", "4j", 0.5, 0, 0.2623], ["In", "2d", 0.5, 0, 0.5], ["In", "8l", 0, 0.1946, 0.3445]], "relaxed_in": "r²SCAN", "starting_structure": "a calculated one from the Alexandria database"}, "values": {"filled_shells": {"Ba 5p": {"electrons_per_atom": 6.0, "centre_eV": -13.79, "lower_mark_eV": -13.9, "upper_mark_eV": -13.4}, "Pt 5d": {"electrons_per_atom": 9.1, "centre_eV": -3.38, "lower_mark_eV": -4.7, "upper_mark_eV": -1.9}, "In 5s": {"electrons_per_atom": 1.2, "centre_eV": -5.66, "lower_mark_eV": -8.8, "upper_mark_eV": -1.6}, "In 5p": {"electrons_per_atom": 2.1, "centre_eV": -3.27, "lower_mark_eV": -7.7, "upper_mark_eV": -0.5}}, "states_at_the_fermi_level_per_eV_per_atom": 0.27, "mean_states_per_eV_per_atom_in_ranges_from_the_fermi_level": {"−1.5 to 0 eV": 0.46, "−0.3 to 0 eV": 0.35, "0 to 0.3 eV": 0.24, "0 to 1.5 eV": 0.31}, "shares_at_the_fermi_level_percent": {"In 5p": 56, "Pt 5d": 15, "Ba 5d": 11, "In 5s": 10, "the rest": 8}, "states_at_the_fermi_level_per_eV_per_atom_of_its_element": {"Ba 5d": 0.25, "Pt 5d": 0.17, "In 5s": 0.042, "In 5p": 0.24}}, "ground_state": {"method": "r²SCAN", "program": "our DFT code", "energy_above_hull_meV_per_atom": 0, "magnetic_order": "none"}, "notes_on_the_results": {"notes": ["Within 1.5 eV of the Fermi level the density of states, per eV and atom and averaged over about 0.1 eV, is highest (0.55) at −1.00 eV. Within 1.5 eV of the Fermi level it is lowest (0.24) at +0.15 eV."]}, "run_times": {"this_property": ["Our DFT code, r²SCAN single point with density of states, 2 runs (8 atoms, 9×9×9 k-mesh, 17×17×17 k-mesh for the density of states): 51 to 98 s each on 16 vCPUs (Intel Xeon).", "Of these, the runs added for the analysis of the shells used 14 vCPU-minutes.", "Of these, the runs added for the analysis of the Fermi level used 26 vCPU-minutes."]}}